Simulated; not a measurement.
{"material": "amorphous Hf₅₉Al₄₁ oxynitride with 42% N", "nominal_atomic_percent": {"Al": 16.51, "Hf": 23.76, "N": 25.09, "O": 34.65}, "how_its_cells_were_made": "The learned potential PET-MAD-S 1.6 cooled 6 melts of about 98 atoms (starting temperature 4100 to 4500 K) at 91 to 99 K/ps, with its pressure corrected to DFT's, to 45% of their starting temperature, and then to 300 K in a few ps. VASP, in r²SCAN+rVV10 without spin, then relaxed each glass's atoms and volume at 0 K. Springs kept the hot anions from pairing. So fast a quench leaves more disorder than a real glass has, and the composition may really crystallise or unmix.", "cells": 6, "density": {"method": "The volume that VASP's r²SCAN+rVV10 gave after the learned potential's quench.", "known_error": "It was 4% from the measured density (root mean square) in 45 oxide glasses and dense films.", "g_per_cm3": 7.57}, "thermal_conductivity": {"method": "Calculated by the harmonic theory of Allen and Feldman, in r²SCAN+rVV10 without spin, by our plane-wave PAW DFT code. That relaxed each cell's atoms again at its volume, to 0.003 eV/Å, and found its force constants by perturbation theory, at 500 eV and Γ. They were interpolated to 4×4×4 wavevectors, with the long-ranged forces of the Born charges. A mode's diffusivity sums its couplings to the others by the heat flux, and we gave that sum's delta function a Gaussian's standard deviation of 1.3 to 1.4 meV, which is four spacings of the lower half of the modes. The modes have Bose–Einstein statistics, and the structure is frozen at every temperature. Anharmonicity, the long free paths of sound waves, any electrons' heat and a film's interfaces are left out.", "known_error": "It usually reads low, and it failed its check on films. For about 55 bulk oxide glasses at room temperature, it gave a median 0.8 of the measured value, and 0.65 to 1.1 for eight in ten. About a quarter of those were measured as diffusivities, which we multiplied by our own heat capacities. For 19 oxide and nitride films the median was 0.8 too, but that range was 0.5 to 1.6, and it predicted the changes between one laboratory's films no better than assuming none. In–Zn and In–Ga–Zn oxides read 0.45 to 0.75, and no oxide of Hf or Zr could be checked. Other temperatures are nearly unchecked, and the cold values can be much lower still, as Si₃N₄'s was at 100 K.", "numerical_tests": "In tests on three to fourteen oxide cells each, other k-points, a higher cutoff or HSE06 moved the value at 300 K by under 2%. Twice the atoms moved Al₂O₃'s by 2%, and SiO₂'s by −1 ± 8%. VASP's force constants, with our own sum, agreed within 3% in two cells.", "at_300_k_w_per_m_k": 0.773, "its_standard_error_over_the_cells": 0.01, "by_cell_at_300_k_w_per_m_k": {"1": 0.785, "2": 0.814, "3": 0.725, "4": 0.798, "5": 0.744, "6": 0.77}, "thermal_diffusivity_at_300_k_mm2_per_s": 0.321, "by_temperature_w_per_m_k": {"100 K": 0.347, "150 K": 0.493, "200 K": 0.612, "250 K": 0.704, "300 K": 0.773, "400 K": 0.862, "500 K": 0.914, "600 K": 0.946}}, "minimum_thermal_conductivity": {"method": "Cahill and Pohl's formula, for comparison, with the speeds of sound from Voigt's averages of VASP's r²SCAN+rVV10 elastic constants. For those a learned potential proposed how the ions follow a strain.", "known_error": "For about 75 oxides and nitrides, the value at 300 K was a median 1.0 times the measured one, and 0.7 to 1.6 for eight in ten. Such cells' Young's moduli average about a fifth under the measured ones, so the speeds are probably a tenth low.", "longitudinal_and_transverse_speeds_km_per_s": [5.46, 2.92], "at_300_k_w_per_m_k": 1.0, "at_high_temperature_w_per_m_k": 1.2}, "thermodynamics": {"method": "Our harmonic sums over the same r²SCAN+rVV10 modes of our DFT code, at constant volume.", "known_error": "They weren't checked against measurements. They leave out anharmonicity, expansion, the glass transition and the configurational entropy.", "heat_capacity_j_per_g_k": {"100 K": 0.122, "150 K": 0.187, "200 K": 0.241, "250 K": 0.285, "300 K": 0.318, "400 K": 0.362, "500 K": 0.388, "600 K": 0.404}, "vibrational_entropy_at_300_k_j_per_k_and_mole_of_atoms": 17.8, "zero_point_energy_mev_per_atom": 76.8}, "vibrations": {"method": "Our sums over the same harmonic r²SCAN+rVV10 modes and Allen–Feldman diffusivities of our DFT code, with the cells pooled. A participation ratio is 1 where all atoms share a mode's energy equally.", "known_error": "They weren't checked against measurements. In four cells of various glasses, VASP's wavenumbers agreed within about 5 cm⁻¹ (root mean square). So small a cell describes the lowest band poorly, and overstates a localised mode's participation ratio.", "columns": ["per cent of the modes", "their mean diffusivity in mm²/s", "per cent of the conductivity at 300 K", "their mean participation ratio at Γ", "per cent of the infrared intensity at Γ, by the Born charges of every cell"], "by_wavenumber_per_cm": {"0 to 100": [8.2, 0.543, 19.3, 0.18, 0.6], "100 to 200": [16.3, 0.325, 22.3, 0.24, 3.2], "200 to 300": [13.0, 0.271, 13.7, 0.34, 11.1], "300 to 400": [13.3, 0.306, 14.2, 0.36, 15.3], "400 to 500": [13.0, 0.304, 12.0, 0.34, 18.7], "500 to 600": [11.6, 0.281, 8.3, 0.31, 20.7], "600 to 700": [9.5, 0.271, 5.3, 0.27, 14.6], "700 to 800": [8.3, 0.248, 3.4, 0.23, 9.0], "800 to 900": [5.4, 0.205, 1.5, 0.15, 5.1], "900 to 1000": [1.4, 0.08, 0.1, 0.05, 1.6], "1000 to 1100": [0.1, 0.01, 0.0, 0.02, 0.1]}}, "dielectric_response": {"method": "Perturbation theory in r²SCAN+rVV10 by our DFT code, on a shifted 2×2×2 mesh, with the ions' part from the harmonic modes at Γ. One soft mode can dominate that part in a cell, so these are medians over every cell.", "known_error": "These weren't themselves checked against measurements. In 356 oxide cells both constants were a median 2% above those of a method in VASP, whose static constant erred by about 25% against measured oxides. That one was 1.6 to 1.8 times too high for five of nine films with much La or Zr, and only 0.4 to 0.6 of the four highest measured constants, those of Nb₂O₅, SrTa₂O₆, LaLuO₃ and a bismuth borate.", "electronic_dielectric_constant": 4.85, "static_dielectric_constant": 17.7, "mean_born_charges_e": {"Al": 2.84, "Hf": 4.67, "N": -2.94, "O": -2.43}}, "run_times": ["r²SCAN+rVV10 relaxation, perturbation theory with a field and Allen–Feldman sums in our DFT code, 6 runs (97 to 102 atoms): 539 to 769 s each on 16 vCPUs (AMD EPYC)."]}